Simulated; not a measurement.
{"formula": "NbTeS4", "space_group": "P-1", "property": "electronic permittivity and Born charges", "method": {"name": "HSE06 perturbation theory, with the ions held, on the structure from r²SCAN+rVV10", "program": "dft", "known_error": "In our tests of HSE06 on 19 crystals without moments, the electronic permittivity was typically 2% from the measured one, and at worst 35% too low."}, "notes": ["The indices and the reflectance, at normal incidence, hold well below the gap and above the vibrations, and the polarisability is by Clausius and Mossotti's relation. A single permittivity is a mean over directions, and the single index and the reflectance follow from the mean electronic permittivity. The principal indices are listed lowest first, and the birefringence is their spread.", "Tensors have x along a and y in the plane of a and b, and a Born tensor is that of the atom at its site's listed position, with a row for each direction of the field. An element's sites are numbered in the structure's order.", "The structure's stability wasn't tested in HSE06.", "The values leave out spin–orbit coupling."], "caution": "Some of these results are doubtful; see the notes after them.", "structure": {"cell": {"a": 6.283, "b": 6.405, "c": 8.461, "alpha": 103.22, "beta": 116.81, "gamma": 95.66}, "sites": [["Nb", "2i", 0.2224, 0.4994, 0.5], ["Te", "2i", 0.305, 0.8203, 0.956], ["S", "2i", 0.1452, 0.4172, 0.7544], ["S", "2i", 0.1206, 0.8481, 0.6401], ["S", "2i", 0.3284, 0.4001, 0.2348], ["S", "2i", 0.4524, 0.7266, 0.3848]], "relaxed_in": "r²SCAN+rVV10", "starting_structure": "a calculated one from the Alexandria database"}, "values": {"electronic_permittivity": 9.56, "refractive_index": 3.09, "principal_refractive_indices": [2.423, 2.901, 3.794], "birefringence": 1.371, "reflectance_below_the_gap": 0.261, "electronic_polarisability_Å3_per_formula_unit": 25.4, "electronic_permittivity_tensor": [[9.68, 1.47, 1.97], [1.47, 7.89, 3.23], [1.97, 3.23, 11.1]], "born_charges_e": [{"site": "Nb", "mean": 1.46, "tensor": [[3.08, -0.43, 0.44], [-0.09, -0.44, 0.74], [-0.07, -0.88, 1.74]]}, {"site": "Te", "mean": 1.9, "tensor": [[0.33, 1.0, 0.91], [0.54, 2.18, 1.24], [0.4, 1.61, 3.18]]}, {"site": "S1", "mean": -1.87, "tensor": [[-1.16, -0.46, -1.06], [-0.29, -1.24, -1.76], [-0.44, -1.01, -3.22]]}, {"site": "S2", "mean": -0.39, "tensor": [[-0.06, -0.14, -0.1], [0.07, -0.49, -0.31], [0.22, -0.45, -0.63]]}, {"site": "S3", "mean": -0.43, "tensor": [[-0.96, -0.05, -0.23], [-0.04, 0.22, 0.15], [-0.1, -0.07, -0.55]]}, {"site": "S4", "mean": -0.66, "tensor": [[-1.23, 0.07, 0.04], [-0.19, -0.23, -0.06], [0, 0.8, -0.53]]}]}, "ground_state": {"method": "r²SCAN+rVV10", "program": "dft", "energy_above_hull_meV_per_atom": 80, "magnetic_order": "none"}, "notes_on_the_results": {"notes": ["Light that passes straight through the layers has indices of 2.899 and 3.787, which differ by 0.888.", "Where the gap without exact exchange is narrow or closed, as it is here, HSE06's electronic permittivity can be far off.", "The remaining notes are on the crystal's structure and ground state.", "The crystal's relaxation moved far from the starting structure.", "In r²SCAN+rVV10, a gap as narrow as this crystal's is often half the real one, or less."]}, "run_times": {"this_property": ["HSE06 single point (12 atoms, 36 k-points): 14 s on 16 vCPUs (AMD EPYC).", "HSE06 DFPT permittivity and Born charges with their ground state (12 atoms, 36 k-points, further k-points of its own for the field's response): 2.5 min on 32 vCPUs (Intel Xeon).", "Together these used 85 vCPU-minutes."]}}